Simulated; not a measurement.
{"formula": "Rh3Si4", "space_group": "Pnma", "property": "phonon-limited electrical resistivity", "method": {"name": "Harmonic phonons and their coupling to the electrons by linear response in PBEsol, without spin–orbit coupling, and then the Boltzmann equation, whose result our own script scales to the converged plasma energy", "program": "dft", "known_error": "In our tests on 16 compounds, which were without spin–orbit coupling, it gave 0.45 to 1.6 times the measured resistivities, and typically 0.75 times."}, "notes": ["The mesh of phonons stands for a supercell 12 Å wide. The electrons' smearing of 0.4 eV, with which the phonons were calculated, can hide a weak charge-density wave. For the sums over the Fermi surface, the phonons and their coupling were interpolated onto a much denser mesh.", "The resistivity that is given without an axis is the inverse of the conductivity's mean over directions, the mean free path is a mean too, and the plasma energy a root mean square.", "In our tests on 19 superconductors, which were without spin–orbit coupling, λ in PBEsol missed the value inferred from experiment by a factor of 1.4 on average.", "It's in PBEsol since the DFT code's linear response in r²SCAN, as we've set it up, could have outlasted the time that we give a run."], "structure": {"cell": {"a": 18.81, "b": 3.622, "c": 5.828}, "sites": [["Rh", "4c", 0.0322, 0.25, 0.1884], ["Rh", "4c", 0.1763, 0.25, 0.0051], ["Rh", "4c", 0.3256, 0.25, 0.1147], ["Si", "4c", 0.1431, 0.25, 0.3881], ["Si", "4c", 0.2683, 0.25, 0.7231], ["Si", "4c", 0.4098, 0.25, 0.4296], ["Si", "4c", 0.4507, 0.25, 0.9806]], "relaxed_in": "r²SCAN", "starting_structure": "a calculated one from the Materials Project"}, "values": {"resistivity_300K_microohm_cm": 29, "resistivity_by_axis_300K_microohm_cm": {"a": 86, "b": 16, "c": 34}, "resistivity_rise_300K_percent_per_K": 0.38, "resistivity_77K_microohm_cm": 4.3, "resistivity_of_8nm_wire_along_best_of_three_axes_300K_microohm_cm": 24, "current_weighted_mean_free_path_300K_nm": 11, "drude_lifetime_300K_fs": 17, "electronic_thermal_conductivity_by_wiedemann_franz_300K_W_per_m_K": 25, "plasma_energy_eV": 3.2, "plasma_energy_by_axis_eV": {"a": 1.9, "b": 4.3, "c": 2.9}, "root_mean_square_fermi_speed_1e6_m_per_s": 0.66, "states_of_both_spins_at_fermi_level_per_eV_per_atom": 0.12, "electron_phonon_coupling_lambda": 0.23, "transport_electron_phonon_coupling": 0.26, "phonon_energy_below_which_half_of_the_transport_coupling_lies_meV": 15, "phonon_energy_below_which_half_of_the_resistivity_at_77K_lies_meV": 14}, "ground_state": {"method": "r²SCAN", "program": "dft", "energy_above_hull_meV_per_atom": 0, "magnetic_order": "none"}, "notes_on_the_results": {"notes": ["The values aren't for the structure given, but for the one to which it relaxes again in PBEsol, where its volume is 1.1% smaller.", "In μΩ cm, the resistivity is 1207 times the transport coupling, λ_tr, over the square of the plasma energy in eV, times 0.93 for how fully 300 K excites the phonons, and times 0.99 for the rest: the current favours the states that scatter least, and the bands change within kT of the Fermi level. The rise with temperature and the value at 77 K are by Ziman's formula, which at 77 K lay 10 to 80% above the full Boltzmann equation in our tests.", "The wire is a square one along b, the best of three directions at right angles, whose walls scatter every electron diffusely. Wires in other directions may differ: in our two tests on cubic metals, they gave up to 7% more in NiAl, and about twice as much in ReO₃.", "The mean free path isn't scaled to the converged plasma energy, and its convergence with the mesh for the Fermi surface wasn't checked. With an eighth of the points on the mesh for the Fermi surface, the resistivity comes out 2% lower, and changes by up to 2% along single directions, and the wire's differs by 1%. The full mesh's density of states is within 3% of the converged one. The phonons' own mesh wasn't refined. At q = (0, 0, 0.5), q = (0, 0.5, 0), q = (0.5, 0, 0), q = (0.5, 0, 0.5), q = (0.5, 0.5, 0) and q = (0.5, 0.5, 0.5) in the reciprocal axes of the cell that is given, where a distortion would double the primitive cell, the phonons are merely interpolated, so an instability there could be missed."]}, "run_times": {"this_property": ["PBEsol single point (28 atoms, 24 k-points): 12 s on 4 vCPUs (Intel Xeon).", "PBEsol single point (28 atoms, 252 k-points): 31 s on 16 vCPUs (Intel Xeon).", "PBEsol relaxation (28 atoms, 120 k-points, 5 steps): 23 s on 16 vCPUs (Intel Xeon).", "PBEsol DFPT electron–phonon coupling with its ground state, Boltzmann resistivity and Eliashberg equations (28 atoms, 162 k-points, 6-point q-mesh, 3,072-point fine k- and q-mesh): 7.8 h on 60 vCPUs (Intel Xeon).", "Together these used 470 vCPU-hours."]}}